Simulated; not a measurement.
{"formula": "Mn3Sc3Se8", "space_group": "R-3m", "property": "effective masses", "method": {"name": "r²SCAN without spin–orbit coupling or phonons, as the bare bands' conductivity masses, averaged over each edge's carriers at 300 K", "program": "The DFT code and BoltzTraP2 26.3.1", "known_error": "We have no test on magnets, whose masses depend strongly on the functional."}, "notes": ["A carrier's mass is the harmonic mean over directions.", "The distance to the next band is the least at one k-point, among the states within 0.1 eV of the edge.", "The masses are averaged over magnetic domains.", "The moments are held in their order, which a real crystal may have lost at 300 K. Another order, even of nearly the same energy, can halve or double a heavy mass.", "The remaining notes are on the crystal's structure and ground state.", "r²SCAN can choose the wrong magnetic order, or give one to a crystal that really has none."], "caution": "Some of these results are doubtful; see the notes after them.", "values": {"electron_mass_mₑ": 1.3, "electron_masses_by_direction_mₑ": {"in the ab plane": 1.7, "along c": 0.92}, "electron_density_of_states_mass_mₑ": 1.9, "effective_density_of_conduction_states_at_300_K_per_cm3": 6.4e+19, "distance_to_the_next_conduction_band_of_its_spin_eV": 1.24, "hole_mass_mₑ": 1.4, "hole_masses_by_direction_mₑ": {"in the ab plane": 1.5, "along c": 1.2}, "hole_density_of_states_mass_mₑ": 2.1, "effective_density_of_valence_states_at_300_K_per_cm3": 7.6e+19, "distance_to_the_next_valence_band_of_its_spin_eV": 0.0}, "structure": {"cell": {"a": 7.813, "c": 19.075}, "sites": [["Mn", "3a", 0, 0, 0], ["Mn", "6c", 0, 0, 0.3751], ["Sc", "9d", 0.5, 0, 0.5], ["Se", "6c", 0, 0, 0.2438], ["Se", "18h", 0.1563, 0.8437, 0.0834]], "relaxed_in": "r²SCAN", "starting_structure": "a calculated one from the Alexandria database"}, "ground_state": {"method": "r²SCAN", "program": "dft", "energy_above_hull_meV_per_atom": 24, "magnetic_order": "antiferromagnetic"}, "notes_on_the_results": {"notes": ["The gap of these bands, 0.27 eV, is well under HSE06's, 0.52, so their edges may be other states than the real ones, or have other shapes.", "The real crystal may be a metal, without these band edges.", "The magnetic cell is twice as large as the crystal's primitive cell. That folds the bands, so the next band can be the same one, brought from another wavevector.", "The remaining notes are on the crystal's structure and ground state.", "In its magnetic order, a distortion strains the crystal by up to 2.1% and shifts atoms by up to 0.09 Å, which is averaged out in the structure that is given.", "Calculated moments can open a gap as narrow as this crystal's in one that is really a metal, as r²SCAN's do in TaSe₂, though a real gap may also be wider."]}, "run_times": {"this_property": ["r²SCAN single point with band energies, 7 runs (28 atoms, 200 k-points, spin-polarised): from 68 s (bands at 1 k-point) to 5.3 min (bands at 320 k-points) on 16 vCPUs (AMD EPYC), summing to 24 min.", "BoltzTraP2, band interpolation and Boltzmann transport (28 atoms, 12 bands, 627 irreducible k-points): 16 s on 4 vCPUs (AMD EPYC).", "Together these used 6.5 vCPU-hours."]}}